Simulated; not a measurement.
{"formula": "Ag3Sn4", "space_group": "C2/m", "property": "electric field gradients and quadrupole couplings", "method": {"name": "r²SCAN", "program": "dft", "known_error": "In our tests on 74 crystals, 83 quadrupole couplings of various elements lay typically 10% from the measured ones, and within 25% four times in five, though small ones can be far off."}, "notes": ["The gradients are for atoms at rest. Vzz is the tensor's principal value of largest size. A site's number counts its element's sites in the structure's order.", "Spin–orbit coupling is left out, which can move the gradients at and beside Sn. In our tests it moved some heavy elements' by next to nothing, and Bi's in Bi₂Se₃ by over half.", "The remaining notes are on the crystal's structure and ground state.", "r²SCAN puts grey tin, the reference for Sn, about 0.1 eV per atom too far below white tin, the metal (against the real difference in Mehl et al., arXiv:2010.07168). So a metal's formation energy can be about 0.1 eV too high for each Sn atom, as our fit to measured intermetallics also finds, with a wide scatter. That changes its energy above the hull only where elemental Sn is a competing phase."], "caution": "Some of these results are doubtful; see the notes after them.", "values": {"sites": {"Ag1": {"Vzz_1e21_V_per_m2": -3.42, "asymmetry": 0.07, "Vzz_axis": "towards a neighbouring Ag"}, "Ag2": {"Vzz_1e21_V_per_m2": -2.21, "asymmetry": 0.12, "Vzz_axis": "along its bonds to Ag and Sn"}, "Sn1": {"Vzz_1e21_V_per_m2": 2.71, "asymmetry": 0.34}, "Sn2": {"Vzz_1e21_V_per_m2": 6.87, "asymmetry": 0.05}}}, "structure": {"cell": {"a": 7.772, "b": 4.545, "c": 9.907, "beta": 105.33}, "sites": [["Ag", "2a", 0, 0, 0], ["Ag", "4i", 0.0952, 0, 0.2896], ["Sn", "4i", 0.2012, 0, 0.5952], ["Sn", "4i", 0.3801, 0, 0.1353]], "relaxed_in": "r²SCAN", "starting_structure": "a calculated one from the Alexandria database"}, "ground_state": {"method": "r²SCAN", "program": "dft", "energy_above_hull_meV_per_atom": 112, "magnetic_order": "none"}, "notes_on_the_results": {"notes": ["By Löwdin's projections, Ag1's d orbitals hold 9.77 electrons, and dxy + dx²−y² − (dxz + dyz)/2 − dz² is −0.01, with z along the axis of Vzz; Ag2's d orbitals hold 9.76 electrons, and dxy + dx²−y² − (dxz + dyz)/2 − dz² is 0.00, with z along the axis of Vzz. These counts move charge from anions to cations, so they compare only between sites with like neighbours, and to about 0.03 electron. A positive imbalance makes Vzz more positive, but uneven p orbitals, which aren't counted, often outweigh it.", "At Sn1 and Sn2, a coarser mesh of k-points may change the gradient by up to a quarter, or by 0.04 × 10²¹ V/m² where it is small.", "The remaining notes are on the crystal's structure and ground state.", "The crystal's structure is within 0.1 Å of space group R-3m."]}, "run_times": {"this_property": ["r²SCAN single point with electric field gradients, 2 runs (7 atoms): 14 s (1,152 k-points) and 16 s (2,268 k-points) on 16 vCPUs (AMD EPYC).", "r²SCAN single point (7 atoms, 540 k-points): 14 s on 16 vCPUs (AMD EPYC).", "Together these used 12 vCPU-minutes."]}}